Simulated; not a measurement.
{"formula": "Cr2Ni9Sn", "space_group": "P4/mmm", "property": "relaxed structure and formation energy", "method": {"name": "r²SCAN", "program": "dft", "known_error": "On magnetic metals in our tests, it missed measured formation enthalpies by 0.08 eV per atom and volumes by 2% on average. Its competing phases and elements may have used any of our builds. Put on one zero, their energies agreed within 0.13 meV per atom in nine of ten, but about one magnetic run in fifty ended in another state."}, "notes": ["A learned potential took the relaxation's first steps, and DFT finished it. No distortion of lower symmetry was looked for, except any that an order of spins or orbitals brings, so the crystal may be unstable against one.", "The values with spin–orbit coupling rest on a further run, with no atom moved and the spins started along c. All the others leave it out.", "The hull is built from a list of measured and predicted phases of these elements, in the same method. Most of those were relaxed by a learned potential and then loosely by DFT, which in a few left the potential's cell as it was.", "In our tests the cohesive energies of 22 transition metals missed by 0.4 eV per atom on average, and a compound carries its elements' errors in proportion.", "The states at the Fermi level are averaged over about 0.1 eV.", "A label such as Ni1 counts that element's sites, in the structure's order.", "Our list of phases has no other structure of this formula, so none was compared.", "r²SCAN puts the magnetic metals Cr, Fe and Co too low in energy beside many of their compounds, so one that has been made can seem unstable, most of all where that element is among its competing phases. In our tests, the formation energies of CoSb, Co₂P, Zr₂Co, HfCo₂, FeGe, FeSi and Cr₃Si lay about 0.1 to 0.2 eV per atom above measured ones, but those of Pt's alloys with Cr or Fe (CrPt₃, FePt, FePt₃ and Fe₃Pt) lay about as far below. r²SCAN puts grey tin, the reference for Sn, about 0.1 eV per atom too far below white tin, the metal (against the real difference in Mehl et al., arXiv:2010.07168). So a metal's formation energy can be about 0.1 eV too high for each Sn atom, as our fit to measured intermetallics also finds, with a wide scatter. That changes its energy above the hull only where elemental Sn is a competing phase.", "r²SCAN can give a metal moments that are too large, or that the real one lacks, and can choose the wrong order."], "structure": {"cell": {"a": 3.589, "c": 10.715}, "sites": [["Cr", "2g", 0, 0, 0.3387], ["Ni", "1c", 0.5, 0.5, 0], ["Ni", "2e", 0, 0.5, 0.5], ["Ni", "2h", 0.5, 0.5, 0.3385], ["Ni", "4i", 0, 0.5, 0.1782], ["Sn", "1a", 0, 0, 0]], "relaxed_in": "r²SCAN", "before_relaxation": {"source": "a calculated one from the Alexandria database", "space_group": "P4/mmm", "cell": {"a": 3.616, "c": 10.811}, "sites": [["Cr", "2g", 0, 0, 0.3389], ["Ni", "1c", 0.5, 0.5, 0], ["Ni", "2e", 0, 0.5, 0.5], ["Ni", "2h", 0.5, 0.5, 0.3392], ["Ni", "4i", 0, 0.5, 0.1803], ["Sn", "1a", 0, 0, 0]]}}, "values": {"formation_energy_eV_per_atom": -0.015, "energy_above_hull_meV_per_atom": 30, "cohesive_energy_eV_per_atom": 4.36, "band_gap_eV": 0.0, "states_at_fermi_level_per_eV_per_atom": 0.97, "unenhanced_sommerfeld_coefficient_mJ_per_K2_per_mol_of_atoms": 2.29, "density_g_per_cm3": 9.03, "volume_Å3_per_atom": 11.5, "magnetic_order": "ferromagnetic", "kind_of_order_is_decided_in_this_method": true, "net_moment_μB_per_formula_unit": 4.26, "formation_energy_with_spin_orbit_eV_per_atom": -0.015, "band_gap_with_spin_orbit_eV": 0.0, "states_at_fermi_level_with_spin_orbit_per_eV_per_atom": 0.98, "dimensions_of_bonding": 3, "is_polar": false, "nearest_neighbours_Å": {"Ni–Ni": 2.48, "Cr–Ni": 2.49, "Ni–Sn": 2.54}, "neighbours": {"Cr": "12 Ni (8 at 2.49 and 4 at 2.54 Å) [cuboctahedron]", "Ni1": "4 Sn at 2.54 Å and 8 Ni at 2.62 Å [cuboctahedron]", "Ni2": "4 Cr at 2.49 Å and 8 Ni (4 at 2.49 and 4 at 2.54 Å) [cuboctahedron]", "Ni3": "8 Ni (4 at 2.48 and 4 at 2.49 Å) and 4 Cr at 2.54 Å [cuboctahedron]", "Ni4": "8 Ni (2 at 2.48, 4 at 2.54 and 2 at 2.62 Å), 2 Cr at 2.49 Å and 2 Sn at 2.62 Å [cuboctahedron]", "Sn": "12 Ni (4 at 2.54 and 8 at 2.62 Å) [cuboctahedron]"}, "shortest_distances_of_other_pairs_Å": {"Cr–Cr": 3.46, "Sn–Sn": 3.59, "Cr–Sn": 3.63}, "lowest_mixture_of_other_formulas": [{"formula": "Ni", "share_of_atoms": 0.625}, {"formula": "Ni3Sn2", "space_group": "Pnma", "share_of_atoms": 0.208, "formation_energy_eV_per_atom": -0.215, "structure_is_from": "the Materials Project"}, {"formula": "Cr", "share_of_atoms": 0.167}], "energy_above_that_mixture_meV_per_atom": 30}, "notes_on_the_results": {"notes": ["The formation energy is relative to antiferromagnetic bcc Cr, ferromagnetic fcc Ni and grey Sn."]}, "run_times": {"relaxation_and_ground_state": ["The learned potential PET-OMat, first guess at the structure, which DFT may not use (12 atoms): 13 s on 4 vCPUs (AMD EPYC).", "r²SCAN single point, 6 runs (12 atoms): from 21 s (324 k-points, light settings) to 48 s (400 k-points, spin-polarised, light settings) on 4 vCPUs (Intel Xeon), summing to 3.5 min.", "r²SCAN single point, 14 runs (spin-polarised): from 9 s (24 atoms, 162 k-points, light settings) to 1.9 min (48 atoms, 96 k-points, light settings) on 16 vCPUs, summing to 7.2 min.", "r²SCAN relaxation, 2 runs (spin-polarised): 13 s (12 atoms, 288 k-points, 5 steps) and 80 s (24 atoms, 392 k-points, 6 steps) on 16 vCPUs (AMD EPYC).", "r²SCAN single point with band energies (12 atoms, 784 k-points, bands at 170 k-points, spin-polarised): 24 s on 16 vCPUs (AMD EPYC).", "r²SCAN single point with density of states (12 atoms, 128 k-points, 1,024-point k-mesh for the density of states, spin-polarised): 15 s on 16 vCPUs (AMD EPYC).", "r²SCAN+SOC single point with density of states (12 atoms, 128 k-points, 1,024-point k-mesh for the density of states): 39 s on 16 vCPUs (AMD EPYC).", "Together these used 2.9 vCPU-hours."]}}